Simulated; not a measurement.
{"material": "amorphous Si₆₀B₂₂Al₁₈ oxide", "nominal_atomic_percent": {"Al": 6.43, "B": 7.86, "O": 64.29, "Si": 21.43}, "how_its_cells_were_made": "The learned potential PET-MAD-S 1.6 cooled 6 melts of about 98 atoms (starting temperature 4300 to 4500 K) at 120 K/ps, with its pressure corrected to DFT's, to 45% of their starting temperature, and then to 300 K in a few ps. VASP, in r²SCAN+rVV10 without spin, then relaxed each glass's atoms and volume at 0 K. Springs kept the hot anions from pairing. So fast a quench leaves more disorder than a real glass has, and the composition may really crystallise or unmix.", "caution": "Some of these results are doubtful; see the notes after them.", "cells": 6, "density": {"method": "The volume that VASP's r²SCAN+rVV10 gave after the learned potential's quench.", "known_error": "It was 4% from the measured density (root mean square) in 45 oxide glasses and dense films.", "caution": "Some of these results are doubtful; see the notes after them.", "g_per_cm3": 2.18, "notes_on_the_results": {"caution": ["In cell 5, 11% of the volume lies over 2.2 Å from any atom, where another cell of this glass has 4%. Such holes can put the density, the conductivity and the dielectric constants far under a dense film's."]}}, "thermal_conductivity": {"method": "Calculated by the harmonic theory of Allen and Feldman, in r²SCAN+rVV10 without spin, by our plane-wave PAW DFT code. That relaxed each cell's atoms again at its volume, to 0.003 eV/Å, and found its force constants by perturbation theory, at 500 eV and Γ. They were interpolated to 4×4×4 wavevectors, with the long-ranged forces of the Born charges. A mode's diffusivity sums its couplings to the others by the heat flux, and we gave that sum's delta function a Gaussian's standard deviation of 1.6 meV, which is four spacings of the lower half of the modes. The modes have Bose–Einstein statistics, and the structure is frozen at every temperature. Anharmonicity, the long free paths of sound waves, any electrons' heat and a film's interfaces are left out.", "known_error": "It usually reads low, and it failed its check on films. For about 55 bulk oxide glasses at room temperature, it gave a median 0.8 of the measured value, and 0.65 to 1.1 for eight in ten. About a quarter of those were measured as diffusivities, which we multiplied by our own heat capacities. For 19 oxide and nitride films the median was 0.8 too, but that range was 0.5 to 1.6, and it predicted the changes between one laboratory's films no better than assuming none. In–Zn and In–Ga–Zn oxides read 0.45 to 0.75, and no oxide of Hf or Zr could be checked. Other temperatures are nearly unchecked, and the cold values can be much lower still, as Si₃N₄'s was at 100 K.", "numerical_tests": "In tests on three to fourteen oxide cells each, other k-points, a higher cutoff or HSE06 moved the value at 300 K by under 2%. Twice the atoms moved Al₂O₃'s by 2%, and SiO₂'s by −1 ± 8%. VASP's force constants, with our own sum, agreed within 3% in two cells.", "at_300_k_w_per_m_k": 0.801, "its_standard_error_over_the_cells": 0.03, "by_cell_at_300_k_w_per_m_k": {"1": 0.866, "2": 0.773, "3": 0.793, "4": 0.82, "5": 0.669, "6": 0.883}, "thermal_diffusivity_at_300_k_mm2_per_s": 0.476, "by_temperature_w_per_m_k": {"100 K": 0.395, "150 K": 0.549, "200 K": 0.658, "250 K": 0.739, "300 K": 0.801, "400 K": 0.886, "500 K": 0.94, "600 K": 0.975}}, "minimum_thermal_conductivity": {"method": "Cahill and Pohl's formula, for comparison, with the speeds of sound from Voigt's averages of VASP's r²SCAN+rVV10 elastic constants. For those a learned potential proposed how the ions follow a strain.", "known_error": "For about 75 oxides and nitrides, the value at 300 K was a median 1.0 times the measured one, and 0.7 to 1.6 for eight in ten. Such cells' Young's moduli average about a fifth under the measured ones, so the speeds are probably a tenth low.", "longitudinal_and_transverse_speeds_km_per_s": [5.49, 3.25], "at_300_k_w_per_m_k": 0.99, "at_high_temperature_w_per_m_k": 1.1}, "thermodynamics": {"method": "Our harmonic sums over the same r²SCAN+rVV10 modes of our DFT code, at constant volume.", "known_error": "They weren't checked against measurements. They leave out anharmonicity, expansion, the glass transition and the configurational entropy.", "heat_capacity_j_per_g_k": {"100 K": 0.278, "150 K": 0.432, "200 K": 0.563, "250 K": 0.675, "300 K": 0.77, "400 K": 0.916, "500 K": 1.02, "600 K": 1.09}, "vibrational_entropy_at_300_k_j_per_k_and_mole_of_atoms": 14.1, "zero_point_energy_mev_per_atom": 107.0}, "vibrations": {"method": "Our sums over the same harmonic r²SCAN+rVV10 modes and Allen–Feldman diffusivities of our DFT code, with the cells pooled. A participation ratio is 1 where all atoms share a mode's energy equally.", "known_error": "They weren't checked against measurements. In four cells of various glasses, VASP's wavenumbers agreed within about 5 cm⁻¹ (root mean square). So small a cell describes the lowest band poorly, and overstates a localised mode's participation ratio.", "columns": ["per cent of the modes", "their mean diffusivity in mm²/s", "per cent of the conductivity at 300 K", "their mean participation ratio at Γ", "per cent of the infrared intensity at Γ, by the Born charges of every cell"], "by_wavenumber_per_cm": {"0 to 100": [6.6, 0.82, 19.2, 0.45, 0.1], "100 to 200": [11.2, 0.66, 25.5, 0.46, 0.3], "200 to 300": [11.5, 0.553, 20.4, 0.45, 1.2], "300 to 400": [12.3, 0.415, 14.6, 0.45, 3.9], "400 to 500": [10.0, 0.321, 8.0, 0.42, 7.2], "500 to 600": [6.0, 0.281, 3.5, 0.36, 3.6], "600 to 700": [7.2, 0.292, 3.5, 0.29, 4.6], "700 to 800": [6.9, 0.295, 2.8, 0.29, 6.5], "800 to 900": [5.7, 0.134, 0.8, 0.18, 7.0], "900 to 1000": [3.4, 0.067, 0.2, 0.1, 6.0], "1000 to 1100": [6.5, 0.147, 0.6, 0.14, 24.6], "1100 to 1200": [6.6, 0.237, 0.7, 0.18, 15.2], "1200 to 1300": [2.1, 0.131, 0.1, 0.09, 3.8], "1300 to 1400": [1.9, 0.092, 0.0, 0.06, 6.9], "1400 to 1500": [1.3, 0.221, 0.0, 0.05, 5.4], "1500 to 1600": [0.6, 0.059, 0.0, 0.03, 2.6], "1600 to 1700": [0.2, 0.074, 0.0, 0.02, 1.0], "2000 to 2100": [0.1, 0.01, 0.0, 0.02, 0.3]}}, "dielectric_response": {"method": "Perturbation theory in r²SCAN+rVV10 by our DFT code, on a shifted 2×2×2 mesh, with the ions' part from the harmonic modes at Γ. One soft mode can dominate that part in a cell, so these are medians over every cell.", "known_error": "These weren't themselves checked against measurements. In 356 oxide cells both constants were a median 2% above those of a method in VASP, whose static constant erred by about 25% against measured oxides. That one was 1.6 to 1.8 times too high for five of nine films with much La or Zr, and only 0.4 to 0.6 of the four highest measured constants, those of Nb₂O₅, SrTa₂O₆, LaLuO₃ and a bismuth borate.", "electronic_dielectric_constant": 2.19, "static_dielectric_constant": 4.05, "mean_born_charges_e": {"Al": 2.65, "B": 2.17, "O": -1.6, "Si": 3.18}}, "notes_on_the_results": {"caution": ["In these cells, as last relaxed in r²SCAN+rVV10 by our DFT code, boron has only two neighbours within 2 Å at 1 of 46 sites. The learned potential's fast quench often leaves such atoms, which a real glass needn't have. In r²SCAN+rVV10, cells with them typically have a harmonic mode at 1,800 to 2,100 cm⁻¹, which cells without them lack."]}, "run_times": ["r²SCAN+rVV10 relaxation, perturbation theory with a field and Allen–Feldman sums in our DFT code, 6 runs (98 atoms): 358 to 1,123 s each on 16 vCPUs (AMD EPYC)."]}